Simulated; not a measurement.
{"formula": "Ba3SrTa2O9", "space_group": "P-3m1", "property": "Seebeck coefficient against doping and temperature", "of": {"carriers": "holes"}, "method": {"name": "Boltzmann equation at a constant relaxation time, on HSE06's bands with spin–orbit coupling, as our own script fitted them to its levels and r²SCAN's", "program": "The DFT code and BoltzTraP2 26.3.1"}, "notes": ["BoltzTraP2 interpolated the bands from 158 k-points that symmetry leaves distinct, and misses further points near the edges by about 1 meV.", "Each mass is that of one parabolic band with as many holes and the same conductivity or Seebeck coefficient.", "The values without an axis are for grains of all orientations side by side.", "While one sign of carrier conducts, the coefficient depends on how the relaxation time changes with energy, and not on its length. The second set of values has scattering in proportion to the density of states, which in doped crystals missed measurements by more, nearly always falling short, and sometimes had the wrong sign.", "Doping only moves the Fermi level in the static crystal's bands, which is crude at 10²¹ per cm³. Phonon drag and polarons are left out, and whether the crystal can be so doped or so heated isn't calculated.", "The remaining notes are on the crystal's structure and ground state.", "In a wide-gap oxide of Ti, V, Nb, Ta, Mo or W, the gap in r²SCAN is typically 0 to 15% below the measured edge of absorption, by our tests.", "With spin–orbit coupling a gap in r²SCAN is usually too narrow, so it needn't be nearer the real one than the gap without."], "caution": "Some of these results are doubtful; see the notes after them.", "structure": {"cell": {"a": 5.962, "c": 7.571}, "sites": [["Ba", "1a", 0, 0, 0], ["Ba", "2d", "1/3", "2/3", 0.3108], ["Sr", "1b", 0, 0, 0.5], ["Ta", "2d", "1/3", "2/3", 0.8354], ["O", "3e", 0.5, 0, 0], ["O", "6i", 0.1781, 0.8219, 0.7001]], "relaxed_in": "r²SCAN", "starting_structure": "a calculated one from the Materials Project"}, "values": {"net_doping_per_cm3": [1e+18, 1e+19, 1e+20, 1e+21], "seebeck_coefficient_microvolt_per_K": {"300 K": [764, 566, 368, 176], "600 K": [822, 624, 426, 228], "900 K": [853, 655, 456, 258]}, "seebeck_coefficient_with_scattering_by_density_of_states_microvolt_per_K": {"300 K": [702, 504, 311, 144], "600 K": [800, 602, 404, 213], "900 K": [840, 642, 444, 248]}, "seebeck_coefficient_by_axis_microvolt_per_K": {"a": {"300 K": [769, 571, 374, 181], "600 K": [829, 631, 432, 234], "900 K": [858, 660, 461, 262]}, "c": {"300 K": [748, 550, 352, 158], "600 K": [799, 600, 402, 202], "900 K": [832, 633, 435, 236]}}, "conductivity_over_relaxation_time_1e18_per_ohm_m_s": {"300 K": [0.01, 0.1, 1.0, 10], "600 K": [0.0088, 0.088, 0.87, 8.4], "900 K": [0.0075, 0.075, 0.75, 7.3]}, "conductivity_over_relaxation_time_by_axis_1e18_per_ohm_m_s": {"a": {"300 K": [0.012, 0.12, 1.2, 11], "600 K": [0.01, 0.1, 1.0, 10], "900 K": [0.0091, 0.091, 0.91, 8.8]}, "c": {"300 K": [0.008, 0.08, 0.8, 7.4], "600 K": [0.0058, 0.058, 0.57, 5.3], "900 K": [0.0044, 0.044, 0.44, 4.2]}}, "fermi_level_below_the_valence_band_top_eV": {"300 K": [-0.16, -0.1, -0.04, 0.03], "600 K": [-0.38, -0.26, -0.14, -0.01], "900 K": [-0.61, -0.44, -0.26, -0.07]}, "conductivity_mass_in_electron_masses": {"300 K": [2.7, 2.7, 2.7, 2.8], "600 K": [3.2, 3.2, 3.2, 3.3], "900 K": [3.7, 3.7, 3.8, 3.9]}, "seebeck_mass_in_electron_masses": {"300 K": [8.1, 8.1, 8.1, 7.7], "600 K": [6.4, 6.4, 6.4, 6.1], "900 K": [5.4, 5.4, 5.4, 5.2]}, "highest_power_factor_over_relaxation_time_1e10_W_per_m_K2_s": {"300 K": 31, "600 K": 44, "900 K": 48}, "doping_at_that_power_factor_per_cm3": {"300 K": 1e+21, "600 K": 1e+21, "900 K": 1e+21}, "seebeck_coefficient_at_that_power_factor_microvolt_per_K": {"300 K": 176, "600 K": 228, "900 K": 258}, "gap_of_these_bands_eV": 4.88}, "ground_state": {"method": "r²SCAN", "program": "dft", "energy_above_hull_meV_per_atom": 0, "magnetic_order": "none"}, "notes_on_the_results": {"notes": ["The bands are r²SCAN's, corrected by a fit to HSE06's own levels at 36 k-points. Near the edges the fit misses a point that is left out of it by about 5 meV, on average.", "The bands have a gap of 4.88 eV, against a gap of 3.88 eV in r²SCAN with spin–orbit coupling.", "Within 0.3 eV of their top, the valence bands have maxima at A (one valley, shared by 2 bands), at A (one valley, 0.02 eV lower) and at Γ (one valley, shared by 2 bands, 0.24 eV lower). Valleys with a barrier of under 15 meV between them count as one.", "The highest power factor is sought among the dopings of 10¹⁷ to 10²¹ per cm³ that give the coefficient the carriers' own sign, and leave the Fermi level within 0.5 eV of the gap. At 300, 600 and 900 K it is still rising at one of those limits."], "on_the_method": {"known_error": "In our only tests with gaps over 1 eV in r²SCAN, on three oxides and TiCoSb, whose gaps reach 2.2 eV, it fell short of all 14 measured coefficients, typically by a third."}}, "run_times": {"this_property": ["r²SCAN+SOC single point with band energies, 4 runs (15 atoms, 48 k-points): from 8 s (bands at 6 k-points) to 29 s (bands at 83 k-points) on 16 vCPUs (AMD EPYC), summing to 81 s.", "Gaussian-process model of a hybrid's correction to the bands, 3 runs: 1 to 2 s each on 4 vCPUs (Intel Xeon), summing to 5 s.", "HSE06+SOC single point with band energies, 2 runs (15 atoms, 18 k-points, light settings): 2.1 min (bands at 12 k-points) and 2.9 min (bands at 18 k-points) on 16 vCPUs (AMD EPYC).", "BoltzTraP2, band interpolation and Boltzmann transport (15 atoms, 17 bands, 158 irreducible k-points): 5 s on 4 vCPUs (Intel Xeon).", "BoltzTraP2, band interpolation and search for valleys (15 atoms, 17 bands, 158 irreducible k-points): 2 s on 4 vCPUs (Intel Xeon).", "Together these used 1.7 vCPU-hours."]}}